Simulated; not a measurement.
{"formula": "CaLaNi2Pt6B2", "space_group": "Cmmm", "property": "Bader charges", "method": {"name": "r²SCAN, with Bader's analysis of the density", "program": "our DFT code", "known_error": "In our tests on over 100 crystals, our DFT code's and VASP's mean charges of an element differed by 0.01 e in the median, and by about 0.3 e at most, in perchlorates, where our DFT code's match a calculation with all the electrons."}, "notes": ["A Bader charge is not an oxidation state: in a salt it's usually smaller, and in an alloy it also counts how the atoms share the space.", "Our own script averages the atoms' charges, and gives any maximum of the density on a bond between two like atoms of a non-metal or metalloid to those atoms.", "Electrons between the atoms, as in an electride, count as an atom's unless the density has a maximum there.", "The values leave out spin–orbit coupling.", "The remaining notes are on the crystal's structure and ground state.", "r²SCAN can give a metal moments that are too large, or that the real one lacks, and can choose the wrong order."], "values": {"mean_charges_e": {"Ca": 1.47, "La": 1.71, "Ni": 0.12, "Pt": -0.66, "B": 0.27}, "mean_basin_volumes_Å3": {"Ca": 13.8, "La": 18.5, "Ni": 13.4, "Pt": 19.4, "B": 6.5}}, "structure": {"cell": {"a": 5.494, "b": 9.48, "c": 7.242}, "sites": [["Ca", "2a", 0, 0, 0], ["La", "2d", 0, 0, 0.5], ["Ni", "4i", 0, 0.3484, 0], ["Pt", "4l", 0, 0.5, 0.2949], ["Pt", "8m", 0.25, 0.25, 0.2819], ["B", "4j", 0, 0.3287, 0.5]], "relaxed_in": "r²SCAN", "starting_structure": "a calculated one from the Open Quantum Materials Database"}, "ground_state": {"method": "r²SCAN", "program": "our DFT code", "energy_above_hull_meV_per_atom": 109, "magnetic_order": "antiferromagnetic"}, "notes_on_the_results": {"notes": ["The remaining notes are on the crystal's structure and ground state.", "The crystal's relaxation began in space group P6/mmm with 12 atoms in the primitive cell, and didn't keep that symmetry.", "Against the structure on which the magnetic orders were first compared, the lowest one's relaxation shifts atoms by up to 0.14 Å."]}, "run_times": {"this_property": ["Our DFT code, r²SCAN single point with Bader charges (24 atoms, 350 k-points, spin-polarised): 4.0 min on 16 vCPUs (Intel Xeon)."]}}